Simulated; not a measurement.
{"step": "SiH2OC(CF3)(CHC(CF3)(O))* → SiHOC(CF3)(CHC(CF3)(O))* + H*", "face": "Rh(111)", "about": "Part of a network of reactions for the thermal atomic layer deposition of Rh on itself. The slab was cut from the crystal at rev-vdW-DF2's lattice (a = 3.811 Å), and is 6.6 Å thick, with its lowest 50% of atoms held. In rev-vdW-DF2's tests of this slab with Cl, CO and an adatom, a finer k-mesh than the energies' moved an energy of adsorption by up to 0.01 eV (0.6%), a wider cell (where the site was the same) by 0.04 eV (2.1%), and more held layers by 0.06 eV (3.0%), where the percentages are of those energies' mean size. The clean slab has no moment in rev-vdW-DF2, but r²SCAN+rVV10 has a magnetic state that is 3 meV an atom lower, which isn't used.", "method": "Plane-wave PAW DFT in our DFT code. rev-vdW-DF2 made the structures and vibrations, from starts that learned potentials proposed, and r²SCAN+rVV10, optB88-vdW and RPBE are single points on those structures. optB88-vdW is close kin to rev-vdW-DF2, so their agreement shows little, and RPBE has no dispersion, so it binds large fragments too weakly. A star marks what is adsorbed. Each fragment is alone in its cell on a clean face, where a film that grows is crowded and rough. Energies are electronic, with no zero-point energy unless they say so. The slab is Rh100, with its lowest 50 atoms held, in a cell of 1.57 nm² by 25 Å, with a dipole correction. Its k-mesh is 2×2 shifted for structures and 3×3 for energies, which are extrapolated from a Gaussian smearing of 0.2 eV. Each energy had a search for lower electronic states. rev-vdW-DF2's also tested for a magnet, and the other methods have spin only where it found one. Wavenumbers are with the slab held still, so by the reduced mass the stretch of a bond to one of its atoms is too low, by up to about half where that atom is much the lighter. Reactants and products are each at their lowest found, and apart, from runs that aren't among those timed here. Atoms count as bonded within 1.22 times the sum of their covalent radii plus 0.1 Å, and hollows of different stacking aren't told apart.", "search": "The learned potential PET-MAD began 18 scans and 40 guesses with the bonds half made, and refined the lowest, which it also tried at 24 other places. Another learned potential climbed from 32 copies of the lowest tops. DFT tried 2 of the lowest paths, and a lower one may exist. Moves between sites and conformers are taken to be faster than the step. One calculator jumped between all these structures, which is the likely cause of any warning on its trajectory's energy.", "known_errors": ["Against 15 barriers of small molecules on Ru, Rh, Ir and NiAl, derived from measurements (three are those of functionals that match molecular beams, one of them RPBE), the mean absolute error was 0.41 eV (46% of the mean size) in rev-vdW-DF2, 0.50 (55%) in r²SCAN+rVV10, 0.35 (39%) in optB88-vdW and 0.16 (18%) in RPBE. On average rev-vdW-DF2 put the 7 from the gas 0.56 eV (77%) too low, the 5 splittings on the surface 0.29 eV (31%) too low and the 3 recombinations 0.28 eV (22%) too high. In rev-vdW-DF2, 29 differences between them of over 0.2 eV (0.87 on average) were 58% off, and 86% had the right sign. So rev-vdW-DF2 missed our pass mark (0.2 eV and 25%, with differences under 50% off and 85% right in sign). RPBE met it. Trends between faces are barely tested. No measured case had a halogen, a precursor or a large ligand, or was on Mo or a silicide.", "A random 162 steps were searched again on PET-MAD alone, about three times as hard and from another seed. In rev-vdW-DF2 its top was over 0.1 eV lower (about 14% of a typical barrier) in 24, and that much higher in 11. Only 10 of the lower ones were converged saddles that lead to the products, and those were at most 0.5 eV lower.", "As a test of the program alone, VASP made r²SCAN+rVV10 single points on the same structures for 1099 steps of smaller fragments without spin. Its barriers differed from our DFT code's by a mean 0.004 eV (0.6% of their mean size), and by at most 0.03."], "outcome": "On the lowest proposed path DFT found no saddle, and its start relaxed straight to the products. The top is no stationary point: DFT relaxed it with its reacting coordinates held where PET-MAD's path was highest, and with springs on any other bond within the adsorbate that was about to part.", "rates": {"about": "By transition-state theory, at kT/h over the highest in free energy of the top and the two sides, with no tunnelling, diffusion or count of equivalent paths. Where two fragments meet, a constant is per site, and is to be multiplied by both coverages. The adsorbate's atoms vibrate harmonically on a rigid slab, with imaginary modes and those under 50 cm⁻¹ raised to that, which understates the entropy of what is loosely bound.", "°C": [200, 300, 400], "backward": {"rev-vdW-DF2_zero_point_change_to_the_top_eV": -0.04, "rev-vdW-DF2_prefactor_over_the_top_at_300_°C_per_s": "2.8e+13", "log10_rate_constant_per_s": {"rev-vdW-DF2": [7.2, 8.3, 9.1], "r²SCAN+rVV10": [7.1, 8.3, 9.1], "optB88-vdW": [7.6, 8.7, 9.5], "RPBE": [10.8, 11.4, 11.7], "range": [3.7, 3.1, 2.6], "range_without_RPBE": [0.5, 0.4, 0.4]}}}, "in_rev-vdW-DF2": {"apart": {"H*": "H to 3 Rh", "SiHOC(CF3)(CHC(CF3)(O))*": "O to 2 Rh; C to 1 Rh (×3); Si to 3 Rh"}, "along_the_path": {"top": {"eV_against_the_top_on_the_structures_mesh": 0.0, "parting_Si7–H8_Å": 2.12, "bonded": "O to 1 Rh; C to 1 Rh; Si to 3 Rh; H to 1 Rh (×2)"}, "after": {"eV_against_the_top_on_the_structures_mesh": -0.5, "parting_Si7–H8_Å": 3.3, "bonded": "O to 1 Rh; C to 1 Rh; Si to 3 Rh; H to 3 Rh (×2)"}}, "at_the_top": {"bonds_to_the_slab_Å": {"O1–Rh(s)": [2.04], "C2–Rh(s)": [2.18], "Si7–Rh(s)": [2.26, 2.29, 2.3], "H8–Rh(s)": [1.6], "H9–Rh(s)": [1.68]}, "own_bonds_Å": {"O1–C2": 1.36, "C2–C3": 1.49, "C3–C5": 1.35, "C5–O6": 1.38, "O6–Si7": 1.66, "Si7–H9": 1.77, "C5–C10": 1.51, "C10–F11": 1.37, "C10–F12": 1.35, "C10–F13": 1.35, "C2–C14": 1.55, "C14–F15": 1.36, "C14–F16": 1.37, "C14–F17": 1.35}, "bader_charge_e": 0.16, "bader_charges_e": {"O1": -0.97, "C2": 0.56, "C3": -0.01, "C5": 0.53, "O6": -1.32, "Si7": 2.0, "C10": 1.75, "F11": -0.63, "F12": -0.63, "F13": -0.61, "C14": 1.71, "F15": -0.64, "F16": -0.64, "F17": -0.62}, "work_function_eV": {"clean": 5.42, "with_it": 5.65}, "d_band_centre_of_the_bonded_atoms_when_clean_eV": -1.77, "largest_move_of_a_slab_atom_Å": 0.2, "wavenumbers_cm-1": "100i 32 41 46 54 62 71 103 138 152 184 222 235 262 284 287 303 311 325 356 390 399 407 453 488 506 543 559 608 648 674 722 742 775 798 849 875 960 1013 1046 1062 1076 1119 1148 1170 1235 1301 1584 1653 1878 3095", "structure_Å": "O1 0.00 0.00 2.06; C2 -0.73 -1.13 2.21; C3 -0.08 -2.31 2.83; H4 -0.73 -3.16 3.04; C5 1.19 -2.42 3.30; O6 2.19 -1.48 3.20; Si7 2.68 -1.09 1.66; H8 4.63 -1.93 1.73; H9 2.92 0.66 1.80; C10 1.68 -3.67 3.99; F11 2.74 -4.20 3.31; F12 0.73 -4.62 4.08; F13 2.12 -3.40 5.24; C14 -2.01 -0.81 3.03; F15 -2.91 -1.83 3.03; F16 -2.66 0.30 2.57; F17 -1.70 -0.56 4.32; Rh(s) 0.12 0.51 0.09; Rh(s) -1.20 -1.80 0.19; Rh(s) 2.87 0.61 0.13; Rh(s) 4.26 -1.86 0.17; Rh(s) 1.44 -1.89 -0.05"}}, "notes": ["SiH2OC(CF3)(CHC(CF3)(O))* has no energy, as it relaxed to SiHOC(CF3)(CHC(CF3)(O))* + H*.", "Whatever has over nine atoms other than H is in a wider cell than the rest. Each energy is taken against its own cell's clean slab.", "Past the top further bonds part, to give SiOC(CF3)(CHC(CF3)(O))* + 2 H*, so the path doesn't end at the equation's products, and any backward rate follows only from detailed balance."], "run_times": ["a search for a fragment's poses with the learned potential PET-MAD (117 atoms): 1,366 s on 16 vCPUs (AMD EPYC).", "a search for a step's saddles with the learned potential PET-MAD (117 atoms): 1,755 s on 16 vCPUs (AMD EPYC).", "rev-vdW-DF2 search for a saddle and its ends in our DFT code, with the learned potential PET-MAD choosing the steps, 2 runs (117 atoms): 284 to 3,442 s each on 16 vCPUs (AMD EPYC).", "rev-vdW-DF2 relaxation of a slab in our DFT code (100 atoms): 59 s on 16 vCPUs (AMD EPYC).", "rev-vdW-DF2 single point on a slab in our DFT code, with a search for lower electronic states, 3 runs (100 to 117 atoms): 37 to 1,204 s each on 16 vCPUs (AMD EPYC).", "r²SCAN+rVV10 single point on a slab in our DFT code, with a search for lower electronic states, 2 runs (100 to 117 atoms): 352 to 1,606 s each on 16 vCPUs (AMD EPYC, Intel Xeon).", "optB88-vdW single point on a slab in our DFT code, with a search for lower electronic states, 2 runs (100 to 117 atoms): 75 to 143 s each on 16 vCPUs (AMD EPYC).", "RPBE single point on a slab in our DFT code, with a search for lower electronic states, 2 runs (100 to 117 atoms): 57 to 151 s each on 16 vCPUs (AMD EPYC).", "searches for saddles and their ends with a learned potential, and not DFT (117 atoms): 35 s on one shared H100.", "rev-vdW-DF2 force constants of an adsorbate by finite differences in our DFT code, 3 runs (117 atoms): 958 to 3,814 s each on 16 vCPUs (AMD EPYC, Intel Xeon)."]}